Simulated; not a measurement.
{"formula": "Fr6BaCl8", "space_group": "Fm-3m", "property": "refractive index and optical absorption", "method": {"name": "r²SCAN+rVV10 by independent particles, moved to HSE06's gap, without excitons, local fields, phonons or spin–orbit coupling", "program": "dft", "known_error": "In our tests on 54 crystals with direct gaps over 1.2 eV, it missed the refractive index measured below the gap by 3% on average, while Abbe numbers were about a quarter too high, and absorption near the edge was often only half the measured."}, "notes": ["The onsets rest on HSE06's gap, which is too narrow in such halides, and leave out excitons, which lower a real edge and so take back part of that error. In our tests on five, that gap lay from 1.5 eV under the measured edge of absorption to 0.3 above it.", "The remaining notes are on the crystal's structure and ground state.", "Nearly all the compounds of Fr from which the hull is built are copies of like elements' compounds, so a missing competing phase is likelier than usual.", "The gap of a halide in r²SCAN+rVV10 is typically 25 to 35% too narrow, by our tests.", "With spin–orbit coupling a gap in r²SCAN+rVV10 is usually too narrow, so it needn't be nearer the real one than the gap without."], "caution": "Some of these results are doubtful; see the notes after them.", "structure": {"cell": {"a": 14.084}, "sites": [["Fr", "24d", 0, 0.25, 0.25], ["Ba", "4a", 0, 0, 0], ["Cl", "8c", 0.25, 0.25, 0.25], ["Cl", "24e", 0.2172, 0, 0]], "relaxed_in": "r²SCAN+rVV10", "starting_structure": "a guess, made by putting other elements into another crystal's structure, with its cell estimated from like compounds, by learned potentials and a fit to DFT's volumes"}, "values": {"refractive_index_at_long_wavelengths": 1.57, "electronic_permittivity": 2.48, "refractive_index_at_589_nm": 1.59, "abbe_number": 46, "onset_of_direct_absorption_at_1_per_μm_eV": 5.92, "onset_above_band_gap_eV": 0.21, "onset_of_direct_absorption_at_10_per_μm_eV": 6.77, "direct_absorption_at_589_nm_per_μm": 0, "efficiency_of_an_ideal_solar_cell_0.5_μm_thick_by_direct_absorption_percent": 0.0}, "ground_state": {"method": "r²SCAN+rVV10", "program": "dft", "energy_above_hull_meV_per_atom": 69, "magnetic_order": "none"}, "notes_on_the_results": {"notes": ["Every transition is moved up by 0.75 eV, which makes the least direct gap 5.71 eV, as in HSE06. That is also its band gap.", "The transition across r²SCAN+rVV10's least direct gap, at Γ, is weak: its Kane energy 2|p|²/m is 0.22 eV, as a mean over polarisations. That is summed over the 3 transitions within about 0.03 eV of the lowest. The first transition at that point whose mean Kane energy is 1 eV or more lies 0.20 eV higher.", "Up to 13 eV, the mean ε₂, smoothed by 0.1 eV, has peaks of 2.4 at 8.4 eV, 3.3 at 10.3 eV and 2.9 at 12.1 eV.", "Spin–orbit coupling, which is left out, narrows the least direct gap by 0.18 eV, and may move the onsets by as much."]}, "run_times": {"this_property": ["HSE06 single point with band energies (15 atoms, 2×2×2 k-mesh, bands at 1 k-point): 14 s on 32 vCPUs (Intel Xeon).", "r²SCAN+rVV10 single point with independent-particle optics (15 atoms, 3×3×3 k-mesh, 119 empty bands, k·p interpolation between the k-points): 2.1 min on 16 vCPUs (Intel Xeon).", "r²SCAN+rVV10 single point with independent-particle optics (15 atoms, 3×3×3 k-mesh, 1 k-point for the optics, 64 empty bands): 76 s on 4 vCPUs (Intel Xeon).", "Together these used 46 vCPU-minutes."]}}